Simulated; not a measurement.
{"formula": "Ce4C2IBr4", "space_group": "C2/m", "property": "orbital make-up of the electronic states", "method": {"name": "r²SCAN+rVV10, with Löwdin's projections of the states", "program": "our DFT code", "known_error": "In our tests on 61 crystals, our DFT code and VASP agreed within 0.05 eV on a centre and 1 point on a share nine times in ten, but another choice of orbitals often changes a share by 10 to 60% of itself, and typically moves a centre by 0.1 eV, or by 0.3 for an early metal's d and 0.7 for a metal's p."}, "notes": ["Our DFT code projects the states on free atoms' orbitals, made orthogonal by Löwdin's method, and our own script averages over energy, so counts and shares are approximate.", "A shell's centre is the mean energy of the middle 80% of its filled states, over all its element's atoms, and its marks are the means around their 10% and 90% points. Its count includes its share of the bonds, so a formally empty shell has one too.", "Energies are from the Fermi level, and states are counted down to −12 eV, or −17 for Ce 5d, C 2p, I 5p and Br 4p. A shell may have gaps between its marks, so its centre is a mean and needn't be a level. Weight in a distant band can pull a mark far out, and the centre too.", "Densities of states are of both spins, and are converged to about 5%, except beside narrow peaks and in dips. Those at the Fermi level are averaged over about 0.1 eV, so beside a steep edge they take in its tail.", "The rest of the states lies in shells that aren't named, such as most elements' outer s, or in no orbital, as between the atoms. Most metals' empty p shells aren't projected on, so their neighbours' counts and shares take in part of that weight.", "The d shell of Ce is wide enough to take in part of the neighbours' states, so its weight in the filled states and at the Fermi level can be too high.", "These states are calculated without spin–orbit coupling, which would split Br 4p, Ce 4f and I 5p.", "The remaining notes are on the crystal's structure and ground state.", "r²SCAN leaves the 4f electron of trivalent Ce at the Fermi level, which can make an insulator a metal. A partly filled 4f shell has several states in r²SCAN, and a calculation can end in one that is up to 0.1 eV per atom above the lowest.", "Without a U, r²SCAN+rVV10 can turn an insulating oxide or halide with moments into a metal.", "r²SCAN+rVV10 can give a metal moments that are too large, or that the real one lacks, and can choose the wrong order."], "caution": "The crystal's structure or ground state is in some doubt; see the notes after the results.", "values": {"filled_shells": {"Ce 5d": {"electrons_per_atom": 1.9, "centre_eV": -3.56, "lower_mark_eV": null, "upper_mark_eV": -0.5}, "Ce 4f": {"electrons_per_atom": 1.2, "centre_eV": -0.55, "lower_mark_eV": -2.5, "upper_mark_eV": -0.3}, "C 2p": {"electrons_per_atom": 3.0, "centre_eV": -3.8, "lower_mark_eV": null, "upper_mark_eV": -1.2}, "I 5p": {"electrons_per_atom": 5.2, "centre_eV": -4.41, "lower_mark_eV": -5.7, "upper_mark_eV": -3.6}, "Br 4p": {"electrons_per_atom": 5.3, "centre_eV": -5.18, "lower_mark_eV": -6.0, "upper_mark_eV": -4.4}}, "states_at_the_fermi_level_per_eV_per_atom": 0.15, "mean_states_per_eV_per_atom_in_ranges_from_the_fermi_level": {"−1.5 to 0 eV": 0.46, "−0.3 to 0 eV": 0.26, "0 to 0.3 eV": 0.22, "0 to 1.5 eV": 2.27}, "shares_at_the_fermi_level_percent": {"Ce 5d": 60, "Ce 4f": 31, "Br 4p": 3, "C 2p": 1, "I 5p": 1, "the rest": 3}, "states_at_the_fermi_level_per_eV_per_atom_of_its_element": {"Ce 5d": 0.25, "Ce 4f": 0.13, "C 2p": 0.012, "I 5p": 0.013, "Br 4p": 0.014}}, "structure": {"cell": {"a": 19.295, "b": 3.959, "c": 8.566, "beta": 108.21}, "sites": [["Ce", "4i", 0.163, 0, 0.6185], ["Ce", "4i", 0.5009, 0, 0.693], ["C", "4i", 0.0386, 0, 0.5278], ["I", "2a", 0, 0, 0], ["Br", "4i", 0.3344, 0, 0.6535], ["Br", "4i", 0.3352, 0, 0.1187]], "relaxed_in": "r²SCAN+rVV10", "starting_structure": "a calculated one from the Open Quantum Materials Database"}, "ground_state": {"method": "r²SCAN+rVV10", "program": "our DFT code", "energy_above_hull_meV_per_atom": 1, "magnetic_order": "ferrimagnetic", "kind_of_order_is_decided_in_this_method": false}, "notes_on_the_results": {"notes": ["Part of Ce 5d lies far down, among the s bands, which pull its lower mark down to −8.0 eV, so that isn't given as a value.", "Part of C 2p lies far down, among the s bands, which pull its lower mark down to −8.5 eV, so that isn't given as a value.", "Within 1.5 eV of the Fermi level the density of states, per eV and atom and averaged over about 0.1 eV, is highest (5.77) at the upper end of that range. Within 1.5 eV of the Fermi level it is lowest (0.15) at the Fermi level.", "The remaining notes are on the crystal's structure and ground state.", "The magnetic order is undecided, since the lowest states are too close to rank with confidence."]}, "run_times": {"this_property": ["Our DFT code, r²SCAN+rVV10 single point with density of states, with its SCF unconverged, 2 runs (22 atoms, 504-point k-mesh for the density of states, spin-polarised): 14 min (100 k-points) and 54 min (294 k-points) on 16 vCPUs (Intel Xeon).", "Our DFT code, r²SCAN+rVV10 single point with density of states, 2 runs (22 atoms, 504-point k-mesh for the density of states, spin-polarised): 27 min (100 k-points) and 74 min (294 k-points) on 32 vCPUs (Intel Xeon).", "Together these used 72 vCPU-hours."]}}